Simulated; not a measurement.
{"formula": "Sc3Mn", "space_group": "Cmcm", "property": "altermagnetism and spin splitting", "method": {"name": "r²SCAN", "program": "dft", "known_error": "Its classing of a given order agreed with a second analysis for all 137 antiferromagnets in our tests, so it is as sure as the calculated order and structure."}, "notes": ["These values belong to the calculated collinear order, which may well not be the real one, and another order would have others.", "The remaining notes are on the crystal's structure and ground state.", "r²SCAN can give a metal moments that are too large, or that the real one lacks, and can choose the wrong order."], "caution": "The crystal's structure or ground state is in some doubt; see the notes after the results.", "values": {"is_altermagnet": false, "largest_spin_moment_within_a_sphere_μB": 3.84}, "structure": {"cell": {"a": 3.3, "b": 11.418, "c": 9.444}, "sites": [["Sc", "4c", 0, 0.0397, 0.25], ["Sc", "8f", 0, 0.3628, 0.0369], ["Mn", "4c", 0, 0.7515, 0.25]], "relaxed_in": "r²SCAN", "starting_structure": "a calculated one from the Open Quantum Materials Database"}, "ground_state": {"method": "r²SCAN", "program": "dft", "energy_above_hull_meV_per_atom": 30, "magnetic_order": "antiferromagnetic"}, "notes_on_the_results": {"notes": ["In the calculated order, spins are parallel out to 5.00 Å, and opposed in all of the Mn–Mn pairs at 5.94 Å and in none at 6.60 Å. The real crystal's pattern can be another.", "It isn't an altermagnet, since a translation takes one spin's atoms to the other's, which makes the two spins' bands the same at every k-point. None of the orders that were searched is one.", "The remaining notes are on the crystal's structure and ground state.", "Another structure of this formula, one built by analogy in space group P6_3/mmc, lies 21 meV per atom below the crystal."]}}